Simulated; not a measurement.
{"material": "amorphous SiO₂/largely crystalline HfO₂ with an oxide layer of 50% Ge and 50% Tl", "family": "dipole layers between amorphous silica and largely crystalline hafnia", "design": {"dopant": "Tl", "codopant": "Ge", "share": 50}, "added_cations_1e14_per_cm2": {"Ge": 3.63, "Tl": 3.63}, "method": "Learned potentials made this structure. NEP89 quenched the two films, and PET-MAD relaxed them, and then, with every mass set to 25 u, melted the middle of the stack at 5000 K, held it at 3200 K for 4.5 ps, cooled it to 1400 K in 9 ps and then to 100 K, and relaxed it. r²SCAN at 500 eV (PAW, Γ point, dipole correction) then relaxed it for up to 12 steps, towards 0.12 eV/Å. Atoms tagged 0 stayed where the potentials put them, and those tagged 2 moved as one body. The undoped stacks' and crystalline oxides' values were calculated beforehand in the DFT code, with the same PAW files. A threshold shift is the vacuum step of a blank, which is the same stack with a layer of HfO₂, less this stack's.", "check_against_measurements": "This method missed its check: for six elements, differences between mean shifts were 0.32 V off, where 0.25 was allowed and predicting no change gives 0.44. That supports a large change's direction, and not its size. The other quantities are unchecked. No measured shift was compared for Ge. No measured shift was compared for Tl.", "limits": "There is no silicon channel, gate metal or fixed charge, and the layer was put at the interface by hand. The potentials have no explicit long-range electrostatics. PET-MAD's energies favour large dipoles more than r²SCAN's do, so it probably exaggerates differences between layers. The slab's free faces can set its gap. The melt's height is fixed by an assumed volume for each oxide, which the added thickness mostly repeats.", "note": "This is one small glass. Its step scatters from glass to glass by 0.6 to 1.2 V, depending on the layer, so only the mean of many is a prediction. A state's shares are as the DFT code divides it among the atoms, and another division would give other shares.", "zero_of_the_shifts": "The blank only adds HfO₂ to HfO₂, which should shift nothing, yet its vacuum step lies 0.26 ± 0.05 V from that of the stack with no layer, for an unknown cause. So the zero of these shifts is unsure by about that much, and those from the blank were mostly more negative than the measured ones.", "threshold_shift_of_all_cells_V": {"mean": -0.809, "standard_error": 0.084, "cells": 128, "mean_from_the_stack_with_no_layer": -0.544}, "r2SCAN": {"vacuum_step_hafnia_less_silica_eV": -0.853, "slab_gap_eV": 1.592, "highest_filled_state_shares": {"O": 0.9, "Si": 0.0, "Hf": 0.05, "Tl": 0.06, "Ge": 0.0}, "lowest_empty_state_shares": {"O": 0.39, "Si": 0.03, "Hf": 0.01, "Tl": 0.39, "Ge": 0.19}, "threshold_shift_V": -0.827, "largest_force_left_eV_per_angstrom": 0.09, "dopants": {"Ge": {"effective_coordination_number": 3.9, "oxygen_bond_angstrom": 1.768, "share_of_its_oxygens_on_Si": 0.56, "share_of_its_oxygens_on_Hf": 0.44}, "Tl": {"effective_coordination_number": 3.45, "oxygen_bond_angstrom": 2.569, "share_of_its_oxygens_on_Si": 0.23, "share_of_its_oxygens_on_Hf": 0.85}}, "Si_O_Si_bridges": 40, "oxygens_on_one_Si": 16, "O_O_bonds": 0}, "structure_from_the_learned_potentials": {"cell_angstrom": [10.5, 10.5, 29.0], "elements": "O O Si O O Si O Si Si O O O Si O O O O O O O O O O Si O O O O O Si Si O Si Si O O O O Si O O O O Si Si O Si Si Si O O Si Si O Si O O O Si O O O Si O Si O O Si O O O Si O O Hf O O O Hf O Hf O O O O O O Hf O O Hf O O O O O Hf O Hf O Hf O Hf O Hf Hf O Hf Hf Hf O Hf O O Hf O O Hf O Hf O Hf O O O O O O O O Hf Hf O Hf O O O O Hf O Hf O O O Tl Tl O O O O O Tl O Ge O O O Tl Ge O Ge Ge", "tags": "101110010000011110111100011001100101111000100010100000101101001000011010121221211211122112111121122211222212222121212122112212211112111222211212111111111111111111", "positions_angstrom": [[6.803, 6.654, 10.785], [4.267, 9.809, 8.729], [2.175, 1.655, 11.527], [10.116, 3.918, 13.531], [0.662, 2.202, 11.676], [1.011, 0.326, 6.682], [6.202, 9.382, 6.808], [7.261, 0.106, 12.02], [4.406, 6.244, 7.15], [1.91, 1.123, 5.58], [3.037, 5.492, 7.541], [6.726, 3.792, 5.121], [10.164, 8.204, 6.569], [1.176, 6.51, 9.857], [8.622, 0.418, 12.841], [2.312, 0.364, 12.556], [8.53, 2.998, 11.588], [7.624, 4.59, 7.539], [2.354, 9.032, 10.358], [7.621, 9.116, 11.361], [3.315, 2.687, 11.978], [2.572, 1.095, 10.056], [8.337, 10.475, 7.799], [10.288, 6.881, 9.11], [7.386, 8.302, 8.847], [1.926, 4.016, 9.314], [7.129, 9.406, 15.192], [5.408, 3.419, 7.402], [9.9, 5.67, 8.104], [4.016, 7.878, 14.007], [5.864, 10.165, 14.625], [10.489, 1.35, 7.387], [3.357, 1.663, 6.107], [1.368, 5.018, 10.471], [8.288, 2.269, 6.467], [10.392, 4.567, 10.934], [2.271, 5.053, 11.813], [4.483, 9.277, 14.685], [7.731, 7.861, 10.331], [9.252, 4.658, 5.617], [2.946, 2.609, 7.388], [0.332, 9.541, 5.956], [3.562, 9.253, 18.557], [2.288, 4.052, 7.716], [7.985, 3.82, 6.149], [8.599, 2.178, 9.103], [7.639, 2.53, 10.342], [4.647, 9.438, 7.188], [2.774, 10.202, 9.26], [0.233, 6.815, 5.934], [1.908, 10.267, 7.906], [6.268, 4.406, 8.392], [8.918, 1.454, 7.705], [4.84, 5.424, 5.784], [3.622, 4.257, 12.271], [10.433, 8.205, 8.183], [5.074, 7.374, 12.889], [6.591, 3.664, 9.797], [7.622, 9.087, 7.462], [9.265, 7.306, 10.319], [4.16, 0.255, 6.335], [5.475, 5.844, 8.359], [10.047, 3.396, 12.037], [4.175, 7.852, 6.941], [10.364, 5.351, 6.572], [8.543, 8.26, 6.409], [1.026, 4.237, 6.715], [4.256, 7.849, 19.109], [2.595, 8.098, 13.199], [4.233, 2.712, 5.191], [6.89, 1.163, 10.844], [5.255, 3.833, 5.806], [8.167, 0.748, 19.723], [6.738, 0.676, 23.819], [7.031, 2.505, 19.821], [6.742, 4.176, 23.829], [1.487, 0.674, 23.82], [8.213, 3.942, 19.422], [2.783, 9.417, 23.451], [6.013, 0.049, 13.038], [8.289, 5.995, 19.7], [9.509, 2.424, 22.06], [5.942, 2.189, 18.012], [0.439, 2.181, 18.14], [8.433, 1.458, 16.94], [9.18, 7.676, 23.872], [6.787, 5.923, 21.867], [5.697, 5.005, 15.066], [5.516, 3.934, 20.076], [6.783, 9.426, 21.862], [4.164, 4.04, 18.559], [0.746, 9.695, 18.073], [5.491, 7.992, 20.137], [2.404, 5.209, 17.976], [6.788, 2.433, 21.865], [10.083, 6.066, 18.62], [1.421, 5.782, 19.754], [1.535, 5.92, 21.867], [2.785, 2.42, 23.453], [6.739, 7.677, 23.821], [7.231, 9.31, 19.748], [7.31, 6.675, 18.231], [8.035, 9.423, 23.446], [4.255, 9.419, 22.06], [0.121, 0.674, 22.346], [8.036, 2.422, 23.45], [8.278, 7.798, 20.467], [8.036, 5.923, 23.452], [2.784, 5.918, 23.455], [0.12, 7.673, 22.346], [3.929, 7.67, 23.877], [4.519, 0.556, 18.634], [3.933, 4.168, 23.879], [8.734, 9.163, 18.165], [5.37, 7.67, 22.35], [2.836, 4.097, 20.04], [4.258, 5.921, 22.067], [9.711, 0.593, 18.403], [1.487, 7.67, 23.822], [0.124, 4.174, 22.35], [3.356, 2.28, 18.148], [1.807, 9.401, 19.8], [9.18, 0.671, 23.871], [9.507, 9.424, 22.054], [9.215, 7.597, 16.12], [3.928, 0.665, 23.873], [1.538, 2.43, 21.866], [2.942, 7.355, 19.921], [0.367, 4.126, 20.287], [0.363, 0.604, 20.215], [7.333, 8.075, 16.718], [5.374, 4.173, 22.354], [4.1, 4.354, 13.799], [1.665, 2.385, 19.726], [2.907, 0.686, 19.957], [4.26, 2.423, 22.066], [1.534, 9.421, 21.863], [9.183, 4.171, 23.873], [5.369, 0.671, 22.347], [0.538, 7.764, 20.139], [10.405, 7.837, 17.629], [1.491, 4.173, 23.828], [5.63, 0.671, 20.223], [9.508, 5.923, 22.063], [2.757, 2.633, 15.317], [9.217, 6.104, 13.641], [6.508, 6.653, 15.621], [6.867, 3.529, 15.716], [6.098, 9.571, 18.019], [5.629, 1.016, 15.556], [4.514, 6.889, 17.837], [9.736, 3.964, 16.748], [4.753, 4.93, 11.32], [5.877, 6.014, 12.089], [3.768, 6.716, 15.107], [6.801, 5.183, 13.278], [4.284, 4.677, 16.555], [9.91, 9.306, 12.655], [6.848, 1.968, 16.466], [1.692, 7.361, 16.832], [1.967, 9.214, 12.056], [3.158, 6.344, 16.774]]}, "structure_after_r2SCAN": {"cell_angstrom": [10.5, 10.5, 29.0], "elements": "O O Si O O Si O Si Si O O O Si O O O O O O O O O O Si O O O O O Si Si O Si Si O O O O Si O O O O Si Si O Si Si Si O O Si Si O Si O O O Si O O O Si O Si O O Si O O O Si O O Hf O O O Hf O Hf O O O O O O Hf O O Hf O O O O O Hf O Hf O Hf O Hf O Hf Hf O Hf Hf Hf O Hf O O Hf O O Hf O Hf O Hf O O O O O O O O Hf Hf O Hf O O O O Hf O Hf O O O Tl Tl O O O O O Tl O Ge O O O Tl Ge O Ge Ge", "tags": "101110010000011110111100011001100101111000100010100000101101001000011010121221211211122112111121122211222212222121212122112212211112111222211212111111111111111111", "positions_angstrom": [[6.796, 6.58, 10.711], [4.267, 9.809, 8.729], [2.121, 1.605, 11.541], [10.026, 4.061, 13.5], [0.657, 2.268, 11.757], [1.011, 0.326, 6.682], [6.202, 9.382, 6.808], [7.327, 0.043, 12.007], [4.406, 6.244, 7.15], [1.91, 1.123, 5.58], [3.037, 5.492, 7.541], [6.726, 3.792, 5.121], [10.164, 8.204, 6.569], [1.179, 6.509, 9.854], [8.721, 0.272, 12.779], [2.216, 0.321, 12.556], [8.525, 2.994, 11.588], [7.624, 4.59, 7.539], [2.361, 9.007, 10.366], [7.56, 9.036, 11.345], [3.313, 2.612, 11.902], [2.463, 1.065, 10.047], [8.337, 10.475, 7.799], [10.288, 6.881, 9.11], [7.386, 8.302, 8.847], [1.922, 4.011, 9.306], [7.218, 9.05, 14.94], [5.408, 3.419, 7.402], [9.9, 5.67, 8.104], [3.958, 7.715, 13.931], [5.935, 9.897, 14.523], [10.489, 1.35, 7.387], [3.357, 1.663, 6.107], [1.365, 5.014, 10.458], [8.288, 2.269, 6.467], [10.375, 4.583, 10.899], [2.266, 4.992, 11.802], [4.539, 9.059, 14.632], [7.712, 7.812, 10.314], [9.252, 4.658, 5.617], [2.946, 2.609, 7.388], [0.332, 9.541, 5.956], [3.76, 8.885, 18.341], [2.288, 4.052, 7.716], [7.985, 3.82, 6.149], [8.599, 2.178, 9.103], [7.639, 2.506, 10.347], [4.647, 9.438, 7.188], [2.755, 10.171, 9.278], [0.233, 6.815, 5.934], [1.908, 10.267, 7.906], [6.268, 4.406, 8.392], [8.918, 1.454, 7.705], [4.84, 5.424, 5.784], [3.63, 4.17, 12.179], [10.433, 8.205, 8.183], [5.01, 7.224, 12.798], [6.598, 3.639, 9.784], [7.622, 9.087, 7.462], [9.253, 7.278, 10.306], [4.16, 0.255, 6.335], [5.475, 5.844, 8.359], [10.022, 3.441, 12.02], [4.175, 7.852, 6.941], [10.364, 5.351, 6.572], [8.543, 8.26, 6.409], [1.026, 4.237, 6.715], [4.368, 7.481, 18.969], [2.554, 8.065, 13.174], [4.233, 2.712, 5.191], [6.933, 1.128, 10.853], [5.255, 3.833, 5.806], [8.355, 0.432, 19.514], [6.904, 0.352, 23.583], [7.234, 2.182, 19.612], [6.907, 3.852, 23.593], [1.652, 0.35, 23.584], [8.43, 3.599, 19.19], [2.948, 9.093, 23.215], [6.053, -0.037, 13.002], [8.256, 5.664, 19.589], [9.674, 2.1, 21.824], [6.141, 1.912, 17.843], [0.668, 1.854, 17.893], [8.616, 1.144, 16.727], [9.345, 7.352, 23.636], [6.952, 5.599, 21.632], [5.815, 4.674, 14.895], [5.748, 3.676, 19.869], [6.949, 9.102, 21.626], [4.363, 3.796, 18.377], [0.875, 9.382, 17.854], [5.65, 7.643, 19.928], [2.419, 4.723, 17.702], [6.953, 2.109, 21.63], [10.109, 5.718, 18.538], [1.536, 5.456, 19.516], [1.7, 5.596, 21.632], [2.951, 2.096, 23.218], [6.904, 7.353, 23.585], [7.389, 9.006, 19.536], [7.383, 6.389, 18.068], [8.2, 9.099, 23.21], [4.42, 9.095, 21.824], [0.286, 0.35, 22.11], [8.201, 2.098, 23.214], [8.456, 7.495, 20.242], [8.201, 5.599, 23.217], [2.949, 5.594, 23.219], [0.286, 7.349, 22.111], [4.094, 7.346, 23.642], [4.701, 0.228, 18.385], [4.099, 3.844, 23.644], [8.853, 8.876, 17.939], [5.535, 7.346, 22.114], [3.047, 3.848, 19.84], [4.423, 5.597, 21.831], [9.906, 0.299, 18.193], [1.652, 7.346, 23.587], [0.289, 3.85, 22.114], [3.571, 2.012, 17.96], [1.978, 9.086, 19.561], [9.345, 0.347, 23.635], [9.672, 9.1, 21.818], [9.301, 7.193, 15.972], [4.093, 0.341, 23.637], [1.703, 2.106, 21.63], [3.054, 7.079, 19.814], [0.569, 3.77, 20.044], [0.552, 0.31, 19.983], [7.416, 7.771, 16.537], [5.54, 3.849, 22.118], [4.2, 4.254, 13.666], [1.88, 2.09, 19.491], [3.094, 0.354, 19.688], [4.425, 2.099, 21.83], [1.699, 9.097, 21.628], [9.348, 3.847, 23.638], [5.534, 0.347, 22.112], [0.653, 7.483, 19.839], [10.44, 7.509, 17.596], [1.656, 3.849, 23.592], [5.811, 0.32, 19.972], [9.673, 5.599, 21.828], [2.571, 2.51, 15.5], [9.135, 6.107, 13.632], [6.511, 6.357, 15.497], [7.009, 3.207, 15.497], [6.266, 9.224, 17.785], [5.756, 0.672, 15.557], [4.538, 6.36, 17.808], [9.84, 3.764, 16.737], [4.726, 4.852, 11.19], [5.85, 5.915, 11.986], [3.679, 6.556, 15.024], [6.873, 5.086, 13.108], [4.393, 4.37, 16.343], [9.775, 8.897, 12.847], [7.028, 1.672, 16.3], [1.765, 7.013, 16.932], [1.831, 9.173, 12.05], [3.19, 5.981, 16.639]]}, "run_times": ["melt and quench of 2 cells with the learned potential PET-MAD, 64 runs (162 atoms): 2,270 to 5,699 s each on 4 vCPUs (AMD EPYC, Intel Xeon).", "r²SCAN relaxation, 128 runs (162 atoms): 89 to 699 s each on 16 vCPUs (AMD EPYC, Intel Xeon).", "HSE06 single point, 4 runs (162 atoms): 408 to 1,136 s each on 16 vCPUs (AMD EPYC, Intel Xeon)."]}